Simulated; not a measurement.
{"formula": "Y2Rh2Cu", "space_group": "C2/c", "property": "plasma frequency and Fermi velocity", "method": {"name": "r²SCAN", "program": "The DFT code and BoltzTraP2 26.3.1", "known_error": "In our tests on 28 metals, its plasma frequencies missed the measured ones by 13% in the median and were mostly too high, most of all in the magnets Fe and FeSn, at 1.7 and 2.6 times the measured."}, "notes": ["BoltzTraP2 interpolated the bands from 846 irreducible k-points. The sums over the Fermi surface are at 300 K, without spin–orbit coupling. The plasma frequency is Drude's, unscreened. All electrons are taken to have one mean free path λ, which isn't calculated. Correlations that make electrons heavier are left out."], "values": {"plasma_frequency_eV": 3.33, "rms_fermi_velocity_1e5_m_per_s": 4.22, "resistivity_times_mean_free_path_1e-16_ohm_m2": 20.3, "lowest_plasma_frequency_eV": 3.06, "highest_plasma_frequency_eV": 3.53, "resistivity_times_mean_free_path_along_best_axis_1e-16_ohm_m2": 18.1, "resistivity_times_mean_free_path_along_worst_axis_1e-16_ohm_m2": 22.7}, "structure": {"cell": {"a": 9.943, "b": 5.305, "c": 7.587, "beta": 106.42}, "sites": [["Y", "8f", 0.147, 0.1443, 0.151], ["Rh", "8f", 0.1292, 0.3622, 0.5061], ["Cu", "4e", 0, 0.6699, 0.25]], "relaxed_in": "r²SCAN", "starting_structure": "a calculated one from the Alexandria database"}, "ground_state": {"method": "r²SCAN", "program": "dft", "energy_above_hull_meV_per_atom": 53, "magnetic_order": "none"}, "notes_on_the_results": {"notes": ["The plasma frequency is 3.53 eV along b, 3.37 at 5° from [101] and 3.06 at 11° from [10−1], with a root mean square of 3.33. On their own k-mesh, these sums have 0.46 states per eV and atom at the Fermi level.", "The resistivity times λ is 18.1 × 10⁻¹⁶ Ω m² along b, 20.8 at 11° from c and 22.7 at 11° from the normal to the bc plane, with a harmonic mean of 20.3.", "The remaining notes are on the crystal's structure and ground state.", "Another structure of this formula, one from Alexandria in space group Immm, lies 26 meV per atom below the crystal."]}, "run_times": {"this_property": ["r²SCAN single point with band energies, 5 runs (10 atoms, 240 k-points): from 13 s (bands at 113 k-points) to 23 s (bands at 846 k-points) on 16 vCPUs (AMD EPYC), summing to 86 s.", "BoltzTraP2, band interpolation and Boltzmann transport, 3 runs (10 atoms, 5 bands): from 3 s (113 irreducible k-points) to 4 s (846 irreducible k-points) on 4 vCPUs (AMD EPYC), summing to 11 s.", "Together these used 24 vCPU-minutes."]}}